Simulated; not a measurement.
{"formula": "W3Se2S4", "space_group": "P-6m2", "property": "orbital make-up of the electronic states", "method": {"name": "r²SCAN+rVV10, with Löwdin's projections of the states", "program": "our DFT code", "known_error": "In our tests on 61 crystals, our DFT code and VASP agreed within 0.05 eV on a centre and 1 point on a share nine times in ten, but another choice of orbitals often changes a share by 10 to 60% of itself, and typically moves a centre by 0.1 eV, or by 0.3 for an early metal's d and 0.7 for a metal's p."}, "notes": ["Our DFT code projects the states on free atoms' orbitals, made orthogonal by Löwdin's method, and our own script averages over energy, so counts and shares are approximate.", "A shell's centre is the mean energy of the middle 80% of its filled states, over all its element's atoms, and its marks are the means around their 10% and 90% points. Its count includes its share of the bonds, so a formally empty shell has one too.", "Energies are from the valence-band top, and states are counted down to −17 eV. A shell may have gaps between its marks, so its centre is a mean and needn't be a level. Weight in a distant band can pull a mark far out, and the centre too.", "The shares of the highest filled and the lowest empty state are means over any states that are degenerate with them. Those within 0.3 eV can differ, since a flatter band nearby can outweigh that state.", "The rest of the states lies in shells that aren't named, such as most elements' outer s, or in no orbital, as between the atoms. Most metals' empty p shells aren't projected on, so their neighbours' counts and shares take in part of that weight.", "These states are calculated without spin–orbit coupling, which would split Se 4p and W 5d.", "The remaining notes are on the crystal's structure and ground state.", "With spin–orbit coupling a gap in r²SCAN+rVV10 is usually too narrow, so it needn't be nearer the real one than the gap without."], "caution": "The crystal's structure or ground state is in some doubt; see the notes after the results.", "values": {"filled_shells": {"W 5d": {"electrons_per_atom": 4.9, "centre_eV": -3.65, "lower_mark_eV": null, "upper_mark_eV": -1.0}, "Se 4p": {"electrons_per_atom": 4.2, "centre_eV": -3.54, "lower_mark_eV": -6.1, "upper_mark_eV": -1.2}, "S 3p": {"electrons_per_atom": 4.3, "centre_eV": -4.25, "lower_mark_eV": -6.7, "upper_mark_eV": -2.1}}, "shares_within_0.3_eV_of_the_valence_band_top_percent": {"W 5d": 69, "Se 4p": 18, "S 3p": 7, "the rest": 5}, "shares_within_0.3_eV_of_the_conduction_band_bottom_percent": {"W 5d": 71, "S 3p": 16, "Se 4p": 4, "the rest": 10}, "shares_of_the_highest_filled_state_percent": {"W 5d": 63, "S 3p": 19, "Se 4p": 12, "the rest": 7}, "shares_of_the_lowest_empty_state_percent": {"W 5d": 82, "S 3p": 6, "the rest": 12}}, "structure": {"cell": {"a": 3.21, "c": 19.665}, "sites": [["W", "1a", 0, 0, 0], ["W", "2h", "1/3", "2/3", 0.3271], ["Se", "2h", "1/3", "2/3", 0.0864], ["S", "2g", 0, 0, 0.2483], ["S", "2g", 0, 0, 0.4058]], "relaxed_in": "r²SCAN+rVV10", "starting_structure": "a calculated one from the Alexandria database"}, "ground_state": {"method": "r²SCAN+rVV10", "program": "our DFT code", "energy_above_hull_meV_per_atom": 20, "magnetic_order": "none"}, "notes_on_the_results": {"notes": ["Part of W 5d lies far down, among the s bands, which pull its lower mark down to −9.2 eV, so that isn't given as a value.", "The remaining notes are on the crystal's structure and ground state.", "At its size, the gap in r²SCAN+rVV10 is typically 20 to 40% too narrow, by our tests, and can be under half the real one."]}, "run_times": {"this_property": ["Our DFT code, r²SCAN+rVV10 single point with density of states (9 atoms, 243 k-points, 1,200-point k-mesh for the density of states): 13 s on 16 vCPUs (AMD EPYC)."]}}